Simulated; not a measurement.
{"formula": "Nb2Zn3Ga3", "space_group": "Pmmm", "property": "plasma frequency and Fermi velocity", "method": {"name": "r²SCAN", "program": "The DFT code and BoltzTraP2 26.3.1", "known_error": "In our tests on 28 metals, its plasma frequencies missed the measured ones by 13% in the median and were mostly too high, most of all in the magnets Fe and FeSn, at 1.7 and 2.6 times the measured."}, "notes": ["BoltzTraP2 interpolated the bands from 729 irreducible k-points. The sums over the Fermi surface are at 300 K, without spin–orbit coupling. The plasma frequency is Drude's, unscreened. All electrons are taken to have one mean free path λ, which isn't calculated. Correlations that make electrons heavier are left out."], "structure": {"cell": {"a": 3.873, "b": 3.928, "c": 7.949}, "sites": [["Nb", "2q", 0, 0, 0.2552], ["Zn", "1b", 0.5, 0, 0], ["Zn", "1e", 0, 0.5, 0], ["Zn", "1g", 0, 0.5, 0.5], ["Ga", "1d", 0.5, 0, 0.5], ["Ga", "2t", 0.5, 0.5, 0.2403]], "relaxed_in": "r²SCAN", "starting_structure": "a calculated one from the Alexandria database"}, "values": {"plasma_frequency_eV": 5.13, "rms_fermi_velocity_1e5_m_per_s": 7.07, "resistivity_times_mean_free_path_1e-16_ohm_m2": 14.9, "lowest_plasma_frequency_eV": 5.02, "highest_plasma_frequency_eV": 5.32, "resistivity_times_mean_free_path_along_best_axis_1e-16_ohm_m2": 14.2, "resistivity_times_mean_free_path_along_worst_axis_1e-16_ohm_m2": 15.8}, "ground_state": {"method": "r²SCAN", "program": "dft", "energy_above_hull_meV_per_atom": 31, "magnetic_order": "none"}, "notes_on_the_results": {"notes": ["The plasma frequency is 5.32 eV along a, 5.04 along c and 5.02 along b, with a root mean square of 5.13. On their own k-mesh, these sums have 0.30 states per eV and atom at the Fermi level.", "The resistivity times λ is 14.2 × 10⁻¹⁶ Ω m² along a, 14.8 along b and 15.8 along c, with a harmonic mean of 14.9."]}, "run_times": {"this_property": ["r²SCAN single point with band energies (8 atoms, 392 k-points, bands at 117 k-points): 16 s on 4 vCPUs (AMD EPYC).", "r²SCAN single point with band energies, 4 runs (8 atoms, 392 k-points): from 7 s (bands at 294 k-points) to 11 s (bands at 320 k-points) on 16 vCPUs (AMD EPYC), summing to 36 s.", "BoltzTraP2, band interpolation and Boltzmann transport, 3 runs (8 atoms, 5 bands): from 11 s (117 irreducible k-points) to 16 s (729 irreducible k-points) on 4 vCPUs (AMD EPYC), summing to 38 s.", "Together these used 13 vCPU-minutes."]}}